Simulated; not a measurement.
{"formula": "Na2LiY3Se6", "space_group": "C2/m", "property": "refractive index and optical absorption", "method": {"name": "r²SCAN+rVV10 by independent particles, moved to HSE06's gap, without excitons, local fields, phonons or spin–orbit coupling", "program": "dft", "known_error": "In our tests on 54 crystals with direct gaps over 1.2 eV, it missed the refractive index measured below the gap by 3% on average, while Abbe numbers were about a quarter too high, and absorption near the edge was often only half the measured."}, "notes": ["The onsets share the error of HSE06's gap. In our tests on 150 semiconductors to which it gave 1 to 4 eV, HSE06 missed the measured gap by 0.3 eV on average, and was up to about 1 eV too narrow in ionic ones.", "Coordinates of k are in the reciprocal axes of the conventional cell.", "The remaining notes are on the crystal's structure and ground state.", "The gap in r²SCAN+rVV10 is typically 20 to 30% too narrow, by our tests."], "structure": {"cell": {"a": 7.092, "b": 12.287, "c": 7.132, "beta": 109.36}, "sites": [["Na", "4g", 0, 0.3337, 0], ["Li", "2a", 0, 0, 0], ["Y", "2d", 0, 0.5, 0.5], ["Y", "4h", 0, 0.1672, 0.5], ["Se", "4i", 0.2419, 0, 0.7395], ["Se", "8j", 0.2487, 0.3355, 0.7394]], "relaxed_in": "r²SCAN+rVV10", "starting_structure": "a calculated one from the Alexandria database"}, "values": {"refractive_index_at_long_wavelengths": 2.38, "electronic_permittivity": 5.67, "refractive_index_at_589_nm": 2.53, "refractive_index_at_589_nm_by_polarisation": {"perpendicular to the ab plane": 2.43, "along a": 2.58, "along b": 2.58}, "birefringence_at_long_wavelengths": 0.113, "birefringence_at_589_nm": 0.153, "abbe_number": 11, "onset_of_direct_absorption_at_1_per_μm_eV": 3.64, "onset_above_band_gap_eV": 1.02, "onset_of_direct_absorption_at_10_per_μm_eV": 3.69, "direct_absorption_at_589_nm_per_μm": 0, "efficiency_of_an_ideal_solar_cell_0.5_μm_thick_by_direct_absorption_percent": 0.6}, "ground_state": {"method": "r²SCAN+rVV10", "program": "dft", "energy_above_hull_meV_per_atom": 7, "magnetic_order": "none"}, "notes_on_the_results": {"notes": ["Every transition is moved up by 0.49 eV, which makes the least direct gap 3.11 eV, as in HSE06. The band gap in HSE06 is 2.62 eV, and without phonons nothing is absorbed between the two.", "The transition across r²SCAN+rVV10's least direct gap, at a point near k = (0.01, 0.77, −0.01), is forbidden or nearly so: its Kane energy 2|p|²/m is under 0.01 eV. The first transition at that point whose mean Kane energy is 1 eV or more lies 0.68 eV higher.", "Direct absorption that is under 1 per μm, but can still matter in a thick piece, begins at the least direct gap of 3.11 eV.", "The polarisations' onsets lie close together: their spread, from where one reaches 1 per μm to where all do, is 0.01 eV.", "Up to 10 eV, the mean ε₂, smoothed by 0.1 eV, has peaks of 12 at 4.0 eV and 9.9 at 6.4 eV.", "Sunlight (AM1.5G) offers 4.8 mA/cm² above the band gap of 2.62 eV, of which a film 500 nm thick on a mirror, with no reflection at its front, absorbs 0.3 by direct transitions. With only the radiative loss of a perfect absorber with that gap, a film's efficiency would be 0.6%. With so indirect a gap a real film also absorbs with a phonon's help, as silicon does, and could be far more efficient.", "Spin–orbit coupling, which is left out, narrows the band gap by 0.15 eV, but hardly changes the least direct one."]}, "run_times": {"this_property": ["HSE06 single point with band energies (12 atoms, 36 k-points, bands at 3 k-points): 18 s on 16 vCPUs (AMD EPYC).", "r²SCAN+rVV10 single point with independent-particle optics (12 atoms, 4×4×4 k-mesh, 144 bands, k·p interpolation between the k-points): 79 s on 4 vCPUs (Intel Xeon).", "r²SCAN+rVV10 single point with independent-particle optics (12 atoms, 4×4×4 k-mesh, 1 k-point for the optics, 40 empty bands): 31 s on 4 vCPUs (Intel Xeon).", "Together these used 12 vCPU-minutes."]}}